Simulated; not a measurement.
{"formula": "SrGa2O4", "space_group": "P2_1/c", "property": "point defect", "of": {"defect": "La on Sr's site", "site": ["Sr", "4e", 0.4639, 0.7374, 0.151]}, "method": {"name": "r²SCAN supercell at one k-point, searched from several starting structures in PBEsol, corrected for its size, and set against HSE06's band edges", "program": "VASP 6.6.1, with our DFT code for the band edges and the permittivity, and pydefect 0.10.1 for the correction", "known_error": "Twenty donors' levels were 0.15 eV from measured ones on average, but the seven deeper than 0.1 eV were 0.4 off and the worst 1.4; formation energies were 0.5 eV off for Schottky and Frenkel pairs, nearly all in halides, and a like calculation of neutral oxygen vacancies was 0.8 eV off."}, "notes": ["Charges from +1 to −1 were calculated, in a supercell of 112 atoms whose images lie 12.3 Å apart. There, at one mean-value k-point, away from Γ, VASP relaxed eleven defect structures with PBEsol, and then, with r²SCAN, the best at each charge that the defect held. A relaxation stops, often at its first step in the second functional, once it is predicted to gain under 4 meV more in the first or 8 meV in the second, and that gain is counted. One that runs out of steps may have up to 50 meV left. The size correction (after Kumagai and Oba) uses a static permittivity of 8.4 to 11.0 by axis. Of two sites it is on the one that is lowest at a charge of +1, by 0.12 eV in PBEsol. Its other charges were started only there, and on another site its levels may differ.", "The remaining notes are on the crystal's structure and ground state.", "The gap in r²SCAN is typically 20 to 30% too narrow, by our tests."], "caution": "Some of these results are doubtful; see the notes after them.", "values": {"host_band_gap_eV": 4.93, "stable_charges": [1, 0], "transition_levels": [{"charges": "+1/0", "above_valence_band_eV": 4.88, "below_conduction_band_eV": 0.05, "kind": "shallow donor"}], "formation_energy_with_fermi_level_at_valence_band_top_eV": {"+1": -3.41, "0": 1.47}, "formation_energy_with_fermi_level_in_mid_gap_eV": -0.94, "growth_for_these_energies": {"favours_the_defect": "most", "chemical_potentials_from_elements_at_0_K_eV": {"La": -4.79, "Sr": -3.48}, "in_equilibrium_with": ["solid GaO from our own calculations", "solid SrLaGa₃O₇ (structure by analogy)"]}}, "structure": {"cell": {"a": 8.387, "b": 8.99, "c": 10.687, "beta": 93.98}, "sites": [["Sr", "4e", 0.0041, 0.2119, 0.3692], ["Sr", "4e", 0.4639, 0.7374, 0.151], ["Ga", "4e", 0.1777, 0.0559, 0.1402], ["Ga", "4e", 0.2201, 0.5645, 0.3697], ["Ga", "4e", 0.2945, 0.1078, 0.6206], ["Ga", "4e", 0.3043, 0.5948, 0.8901], ["O", "4e", 0.0212, 0.0114, 0.8203], ["O", "4e", 0.1524, 0.2439, 0.076], ["O", "4e", 0.2173, 0.5647, 0.0419], ["O", "4e", 0.2261, 0.7495, 0.2926], ["O", "4e", 0.2594, 0.5859, 0.5395], ["O", "4e", 0.2829, 0.0792, 0.2983], ["O", "4e", 0.3516, 0.0585, 0.7859], ["O", "4e", 0.4903, 0.161, 0.5669]], "relaxed_in": "r²SCAN", "starting_structure": "a calculated one from the Materials Project"}, "ground_state": {"method": "r²SCAN", "program": "our DFT code", "energy_above_hull_meV_per_atom": 0, "magnetic_order": "none"}, "notes_on_the_results": {"notes": ["Aligned by the mean electrostatic potential, HSE06's valence-band top lies 0.77 eV below r²SCAN's, and its conduction-band bottom 0.33 eV above r²SCAN's, whose gap is 3.83 eV with the supercell's settings. Unless it is said below, a deep level stays put while those edges move, so its depth changes by that edge's shift.", "The level (+1/0) is shallow: no deeper state of its electron was found by a search that began in PBEsol, and a hydrogen-like model with a calculated band mass of 0.38 free-electron masses binds it by roughly 0.053 eV.", "At a charge of +1, it has 7 O at 2.41 to 2.89 Å, where Sr had 6 O at 2.46 to 2.78 Å.", "Where La has a partly filled d or f shell, its levels are less sure, since r²SCAN misplaces such a shell. At a charge of −1 the extra electrons spread widely from each of the search's usual starting structures that settled in PBEsol, whose conduction band lies too low. So four distorted starting structures were relaxed again at a k-point where that band lies 0.52 eV higher. None gave a settled structure with those electrons localised in the gap. A DX centre isn't ruled out.", "O₂ is taken as no richer than at 1000 K and 1 bar, and all else is at 0 K. With the Fermi level less than 3.41 eV above the valence-band top its energy is below zero, so it would form until it had pushed the Fermi level back.", "Only the nearest neighbours are listed, so longer bonds may be left out. HSE06 often makes so wide a gap too narrow, by a few tenths of an eV or, in the widest, by over 2 eV, so levels may lie further from one edge or both than is given, and one just inside the true gap may be missed. The edges' error also passes into the formation energies of charged states, and of those with a shallow or localised carrier."]}, "run_times": {"this_property": ["Our DFT code, r²SCAN single point (56 atoms, 12 k-points): 14 s on 16 vCPUs (AMD EPYC).", "Our DFT code, HSE06 single point (56 atoms, 8 k-points): 3.0 min on 32 vCPUs (AMD EPYC).", "Our DFT code, r²SCAN single point with band energies (56 atoms, 30 k-points, bands at 4 k-points): 21 s on 16 vCPUs (AMD EPYC).", "Our DFT code, r²SCAN DFPT Γ-point phonons, permittivity and Born charges with their ground state (56 atoms, 12 k-points, further k-points of its own for the field's response): 7.0 min on 16 vCPUs (AMD EPYC).", "pydefect, finite-size charge corrections, 10 runs: 2 to 4 s each on 4 vCPUs, summing to 27 s.", "Its runs, timed or not, include those on the perfect crystal, and any on an element, but not those behind its hull of competing phases."]}}